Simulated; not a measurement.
{"formula": "BaCaB2O5", "space_group": "P2_1/c", "property": "Bader charges", "method": {"name": "r²SCAN, with Bader's analysis of the density", "program": "our DFT code", "known_error": "In our tests on over 100 crystals, our DFT code's and VASP's mean charges of an element differed by 0.01 e in the median, and by about 0.3 e at most, in perchlorates, where our DFT code's match a calculation with all the electrons."}, "notes": ["Sites are numbered by element in the order of the structure's list, and are given only where an element's atoms differ by 0.05 e or more.", "A Bader charge is not an oxidation state: in a salt it's usually smaller, and in an alloy it also counts how the atoms share the space.", "Our own script averages the atoms' charges, and gives any maximum of the density on a bond between two like atoms of a non-metal or metalloid to those atoms.", "The remaining notes are on the crystal's structure and ground state.", "The gap in r²SCAN is typically 20 to 30% too narrow, by our tests."], "structure": {"cell": {"a": 6.564, "b": 20.587, "c": 8.223, "beta": 117.02}, "sites": [["Ba", "4e", 0.0077, 0.2212, 0.2684], ["Ba", "4e", 0.4778, 0.0313, 0.2383], ["Ca", "4e", 0.011, 0.5853, 0.7682], ["Ca", "4e", 0.4954, 0.1635, 0.7484], ["B", "4e", 0.1346, 0.5585, 0.4253], ["B", "4e", 0.1453, 0.0652, 0.4075], ["B", "4e", 0.3472, 0.6911, 0.0847], ["B", "4e", 0.3715, 0.1877, 0.0827], ["O", "4e", 0.0481, 0.0908, 0.2228], ["O", "4e", 0.1614, 0.1072, 0.5393], ["O", "4e", 0.2171, 0.5851, 0.5943], ["O", "4e", 0.2191, 0.5031, 0.389], ["O", "4e", 0.2291, 0.0042, 0.4314], ["O", "4e", 0.273, 0.7471, 0.5762], ["O", "4e", 0.2813, 0.2438, 0.1077], ["O", "4e", 0.2913, 0.1548, 0.9225], ["O", "4e", 0.3225, 0.6546, 0.9403], ["O", "4e", 0.4412, 0.6599, 0.2614]], "relaxed_in": "r²SCAN", "starting_structure": "a calculated one from the Materials Project"}, "values": {"mean_charges_e": {"Ba": 1.65, "Ca": 1.63, "B": 2.4, "O": -1.62}, "charges_of_unlike_sites_e": {"O1": -1.65, "O2": -1.61, "O3": -1.61, "O4": -1.6, "O5": -1.6, "O6": -1.6, "O7": -1.6, "O8": -1.61, "O9": -1.61, "O10": -1.65}, "mean_basin_volumes_Å3": {"Ba": 24.7, "Ca": 12.0, "B": 1.7, "O": 16.7}}, "ground_state": {"method": "r²SCAN", "program": "our DFT code", "energy_above_hull_meV_per_atom": 2, "magnetic_order": "none"}, "run_times": {"this_property": ["Our DFT code, r²SCAN single point with Bader charges (72 atoms, 40 k-points): 77 s on 16 vCPUs (AMD EPYC)."]}}